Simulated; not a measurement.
{"formula": "Zr3SnO8", "space_group": "I-42m", "property": "surface energy and band edges", "of": {"face": "(0 0 1)", "terminations": ["2 O, with 2 Zr at 0.99 Å beneath it as cut", "2 O, with ZrSn at 1.01 Å beneath it as cut"]}, "method": {"name": "r²SCAN on a slab, with HSE06 for the band edges that are marked so", "program": "dft", "known_error": "In our tests on ten faces, ionisation energies were on average 0.4 eV off in HSE06 and 0.8 in r²SCAN, and up to 1.1 and 1.7 too low (MgO), and seven faces' affinities 0.3 and 0.4 eV off on average, and up to 0.9 and 1.2; the surface energy is untested."}, "notes": ["The band edges are the crystal's own, and leave out the face's states in the gap, which either side may hold.", "The slab's two sides differ, so its energy and stress are their means, and any pair of numbers is in the order of the terminations.", "The slab is bare and stoichiometric. A learned potential (PET-OMat) chose its cut and starting positions, from which r²SCAN relaxed it, with its middle held. A reconstruction may have been missed.", "The values leave out spin–orbit coupling.", "The remaining notes are on the crystal's structure and ground state.", "The gap in r²SCAN is typically 20 to 30% too narrow, by our tests."], "values": {"mean_surface_energy_J_per_m2": 1.29, "ionisation_energy_eV": [8.09, 7.83], "electron_affinity_eV": [3.63, 3.37], "ionisation_energy_hse06_eV": [8.85, 8.54], "electron_affinity_hse06_eV": [3.35, 3.04], "filled_surface_states_above_valence_top_eV": 0.51, "empty_surface_states_below_conduction_bottom_eV": 0.65, "mean_tensile_surface_stress_averaged_over_directions_N_per_m": 2.6, "outer_atoms_move_out_from_slab_middle_A": [{"O": -0.04}, {"O": -0.04}]}, "structure": {"cell": {"a": 5.094, "c": 10.541}, "sites": [["Zr", "2a", 0, 0, 0], ["Zr", "4d", 0, 0.5, 0.25], ["Sn", "2b", 0, 0, 0.5], ["O", "8i", 0.2197, 0.2197, 0.1557], ["O", "8i", 0.2358, 0.2358, 0.4041]], "relaxed_in": "r²SCAN", "starting_structure": "a calculated one from the Alexandria database", "slab": {"atoms": 36, "thickness_A": 15.8, "surface_cell": {"a": 5.09, "b": 5.09, "gamma": 90.0}}}, "ground_state": {"method": "r²SCAN", "program": "dft", "energy_above_hull_meV_per_atom": 54, "magnetic_order": "none"}, "notes_on_the_results": {"notes": ["The cut breaks 23.1 Zr–O (2.28 to 2.43 Å) bonds per nm², besides 7.7 Sn–O (2.60 Å) contacts, for the two new faces together."]}, "run_times": {"this_property": ["The learned potential PET-OMat, first guess at the structure, which DFT may not use (12 atoms): 8 s on 4 vCPUs (Intel Xeon).", "The learned potential PET-OMat, screening and relaxations of candidate slabs, 3 runs (at most 128 atoms): from 2.4 min (1 face) to 11 min (12 faces) on 16 vCPUs (AMD EPYC), summing to 16 min.", "r²SCAN single point, 8 runs: from 8 s (12 atoms, 80 k-points) to 32 s (48 atoms, 4 k-points, cell with vacuum) on 4 vCPUs (AMD EPYC), summing to 2.4 min.", "r²SCAN single point, 6 runs (cell with vacuum): from 17 s (48 atoms, 12 k-points) to 33 s (60 atoms, 16 k-points) on 16 vCPUs (AMD EPYC), summing to 2.6 min.", "r²SCAN relaxation in a fixed cell, 6 runs (cell with vacuum): from 10 s (24 atoms, 16 k-points, 5 steps) to 48 s (72 atoms, 9 k-points, 9 steps) on 16 vCPUs (AMD EPYC), summing to 3.0 min.", "r²SCAN single point with band energies, 3 runs (cell with vacuum): from 20 s (36 atoms, 16 k-points, bands at 24 k-points) to 75 s (60 atoms, 16 k-points, bands at 29 k-points) on 16 vCPUs (AMD EPYC), summing to 2.5 min.", "r²SCAN single point with band energies (12 atoms, 75 k-points, bands at 1 k-point): 7 s on 4 vCPUs (AMD EPYC).", "HSE06 single point with band energies (12 atoms, 75 k-points, bands at 5 k-points): 21 s on 16 vCPUs (AMD EPYC).", "HSE06 single point, 2 runs (cell with vacuum): 18 s (24 atoms, 9 k-points) and 37 s (48 atoms, 4 k-points) on 16 vCPUs (AMD EPYC).", "Together these used 6.9 vCPU-hours.", "These runs were for 3 cuts of its faces together."]}}